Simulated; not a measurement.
{"fragment": "CCN", "formula": "C2N", "face": "Mo₃Si(110)", "about": "Part of a survey of atoms and small clusters of C, B, Si and P, some with N or O, which a precursor or co-reactant might leave in the thermal atomic layer deposition of Mo3Si on itself. The slab was cut from the crystal at rev-vdW-DF2's lattice (a = 4.891 Å), and is 6.7 Å thick, with its lowest 44% of atoms held and Si outermost. In rev-vdW-DF2 it had the lowest surface energy of 15 endings of 5 low-index faces that aren't polar, each in its smallest cell, at chemical potentials midway between those of the film's equilibria with its two neighbouring solids. In rev-vdW-DF2's tests of this slab with Cl, CO and an adatom, a finer k-mesh than the energies' moved an energy of adsorption by up to 0.008 eV (0.5%), a wider cell (where the site was the same) by 0.005 eV (0.3%), and more held layers by 0.05 eV (3.1%), where the percentages are of those energies' mean size.", "method": "Plane-wave PAW DFT. rev-vdW-DF2 made the structures and vibrations, from starts that learned potentials proposed, and r²SCAN+rVV10, optB88-vdW and RPBE are single points on those structures. optB88-vdW is close kin to rev-vdW-DF2, so their agreement shows little, and RPBE has no dispersion, so it binds large fragments too weakly. A star marks what is adsorbed. Each fragment is alone in its cell on a clean face, where a film that grows is crowded and rough. Energies are electronic, with no zero-point energy unless they say so. The slab is Mo48Si24, with its lowest 32 atoms held, in a cell of 1.35 nm² by 22.5 Å, with a dipole correction. Its k-mesh is 2×2 shifted for structures and 3×3 shifted for energies, which are extrapolated from a Gaussian smearing of 0.2 eV. Each energy had a search for lower electronic states. rev-vdW-DF2's also tested for a magnet, and the other methods have spin only where it found one. Free molecules and solids were relaxed in rev-vdW-DF2 too, in cells and meshes of their own, and each method has one cutoff for them and the slab. Atoms count as bonded within 1.22 times the sum of their covalent radii plus 0.1 Å, and hollows of different stacking aren't told apart. Wavenumbers are with the slab held still, so by the reduced mass the stretch of a bond to one of its atoms is too low, by up to about half where that atom is much the lighter.", "search": "The learned potential PET-MAD relaxed 112 starts, which were made by docking it at random sites. It then tried 64 changes to the lowest. Another learned potential relaxed 144 more starts. DFT relaxed 5 of the proposed structures.", "known_errors": ["Against 9 binding energies of H, O and small molecules on Ru, Rh and Ir, derived from measurements, the mean absolute error was 0.33 eV (29% of the mean size) in rev-vdW-DF2, 0.49 (43%) in r²SCAN+rVV10, 0.33 (29%) in optB88-vdW and 0.29 (25%) in RPBE. In rev-vdW-DF2, all of them were too strong. RPBE's error is mostly that of NH₃ and two alkanes, which it binds too weakly or not at all. In rev-vdW-DF2, 7 differences between them of over 0.2 eV (0.61 on average) were 25% off, and 100% had the right sign. So rev-vdW-DF2 missed our pass mark (0.2 eV and 25%, with differences under 50% off and 85% right in sign). Trends between faces are barely tested. No measured case had a halogen, a precursor or a large ligand, or was on Mo or a compound.", "No measured case had B, Si, P, a bare cluster or a C–C scission, and the error in an energy of formation grows with each atom.", "A random 75 early fragments were searched again, about three times as hard and from another seed. In rev-vdW-DF2 that found a state over 0.1 eV lower (3% of a mean formation energy) in 6 of them, by at most 0.8 eV. The larger ones among them had had about 50 to 65 starts on PET-MAD, where later ones have 112."], "formation_energy_eV": {"reaction": "2 CH4(g) + NH3(g) → CCN* + 5.5 H2(g)", "rev-vdW-DF2": 3.97, "r²SCAN+rVV10": 4.49, "optB88-vdW": 3.88, "RPBE": 4.8, "range": "0.92 eV, 21% of their mean size (0.61 eV without RPBE)", "signs": "agree"}, "in_rev-vdW-DF2": {"bonded": "C to 2 Mo and 1 Si; C to 1 Si; N to 1 Si", "bonds_to_the_slab_Å": {"C1–Si(s)": [1.82], "C1–Mo(s)": [2.19, 2.35], "C2–Si(s)": [2.34], "N3–Si(s)": [1.87]}, "own_bonds_Å": {"C1–C2": 1.33, "C2–N3": 1.23}, "bader_charge_e": -1.88, "bader_charges_e": {"C1": -1.02, "C2": 0.59, "N3": -1.46}, "work_function_eV": {"clean": 4.7, "with_it": 4.91}, "d_band_centre_of_the_bonded_atoms_when_clean_eV": -0.34, "largest_move_of_a_slab_atom_Å": 0.21, "poses_and_their_eV_above_it_on_the_structures_mesh": [["C to 2 Mo and 1 Si; C to 1 Si; N to 1 Si", 0.0], ["C to 2 Mo and 1 Si", 0.28], ["C to 2 Mo and 1 Si; C to 1 Mo and 1 Si; N to 1 Si", 0.41]], "structure_Å": "C1 0.00 0.00 0.63; C2 -0.27 -1.10 1.32; N3 -0.51 -2.21 1.80; Mo(s) -0.72 -0.78 -1.47; Mo(s) 1.76 0.51 -0.57; Si(s) -0.77 1.57 0.11; Si(s) -0.81 -3.07 0.17"}, "run_times": ["a search for a fragment's poses with the learned potential PET-MAD (75 atoms): 422 s on 16 vCPUs (AMD EPYC).", "relaxations with a learned potential, and not DFT (75 atoms): 18 s on one shared H100.", "rev-vdW-DF2 relaxation of a slab, 6 runs (72 to 75 atoms): 31 to 381 s each on 16 vCPUs (AMD EPYC, Intel Xeon).", "rev-vdW-DF2 single point on a slab, with a search for lower electronic states, 3 runs (72 to 75 atoms): 19 to 903 s each on 16 vCPUs (AMD EPYC, Intel Xeon).", "r²SCAN+rVV10 single point on a slab, with a search for lower electronic states, 2 runs (72 to 75 atoms): 95 to 199 s each on 16 vCPUs (AMD EPYC).", "optB88-vdW single point on a slab, with a search for lower electronic states, 2 runs (72 to 75 atoms): 30 to 59 s each on 16 vCPUs (AMD EPYC).", "RPBE single point on a slab, with a search for lower electronic states, 2 runs (72 to 75 atoms): 39 to 111 s each on 16 vCPUs (AMD EPYC, Intel Xeon).", "rev-vdW-DF2 force constants of an adsorbate by finite differences in the DFT code (75 atoms): 289 s on 16 vCPUs (Intel Xeon)."]}